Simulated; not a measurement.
{"formula": "PdCu3", "space_group": "P4/mmm", "property": "orbital make-up of the electronic states", "method": {"name": "r²SCAN, with Löwdin's projections of the states", "program": "our DFT code", "known_error": "In our tests on 61 crystals, our DFT code and VASP agreed within 0.05 eV on a centre and 1 point on a share nine times in ten, but another choice of orbitals often changes a share by 10 to 60% of itself, and typically moves a centre by 0.1 eV, or by 0.3 for an early metal's d and 0.7 for a metal's p."}, "notes": ["Our DFT code projects the states on free atoms' orbitals, made orthogonal by Löwdin's method, and our own script averages over energy, so counts and shares are approximate.", "A shell's centre is the mean energy of the middle 80% of its filled states, over all its element's atoms, and its marks are the means around their 10% and 90% points. Its count includes its share of the bonds, so a formally empty shell has one too.", "Energies are from the Fermi level, and states are counted down to −12 eV. A shell may have gaps between its marks, so its centre is a mean and needn't be a level. Weight in a distant band can pull a mark far out, and the centre too.", "Densities of states are of both spins, and are converged to about 5%, except beside narrow peaks and in dips. Those at the Fermi level are averaged over about 0.1 eV, so beside a steep edge they take in its tail."], "caution": "Some of these results are doubtful; see the notes after them.", "values": {"filled_shells": {"Pd 4d": {"electrons_per_atom": 9.5, "centre_eV": -3.04, "lower_mark_eV": -5.0, "upper_mark_eV": -1.0}, "Cu 3d": {"electrons_per_atom": 9.8, "centre_eV": -2.54, "lower_mark_eV": -4.2, "upper_mark_eV": -1.2}}, "states_at_the_fermi_level_per_eV_per_atom": 0.26, "mean_states_per_eV_per_atom_in_ranges_from_the_fermi_level": {"−1.5 to 0 eV": 1.37, "−0.3 to 0 eV": 0.31, "0 to 0.3 eV": 0.22, "0 to 1.5 eV": 0.25}, "shares_at_the_fermi_level_percent": {"Cu 3d": 31, "Pd 4d": 14, "the rest": 56}, "states_at_the_fermi_level_per_eV_per_atom_of_its_element": {"Pd 4d": 0.14, "Cu 3d": 0.1}}, "structure": {"cell": {"a": 3.687, "c": 25.492}, "sites": [["Pd", "1a", 0, 0, 0], ["Pd", "2g", 0, 0, 0.143], ["Pd", "2h", 0.5, 0.5, 0.2853], ["Pd", "2h", 0.5, 0.5, 0.4283], ["Cu", "1c", 0.5, 0.5, 0], ["Cu", "2e", 0, 0.5, 0.5], ["Cu", "2g", 0, 0, 0.2855], ["Cu", "2g", 0, 0, 0.4286], ["Cu", "2h", 0.5, 0.5, 0.1429], ["Cu", "4i", 0, 0.5, 0.0715], ["Cu", "4i", 0, 0.5, 0.2142], ["Cu", "4i", 0, 0.5, 0.3568]], "relaxed_in": "r²SCAN", "starting_structure": "a measured one from the Crystallography Open Database"}, "ground_state": {"method": "r²SCAN", "program": "our DFT code", "energy_above_hull_meV_per_atom": 0, "magnetic_order": "none"}, "notes_on_the_results": {"notes": ["Within 1.5 eV of the Fermi level the density of states, per eV and atom and averaged over about 0.1 eV, is highest (3.21) at −1.40 eV. Within 1.5 eV of the Fermi level it is lowest (0.21) at +0.25 eV.", "The rest of the states lies in shells that aren't named, such as most elements' outer s, or in no orbital, as between the atoms. At the Fermi level it is so large that the named shells are a poor description. Most metals' empty p shells aren't projected on, so their neighbours' counts and shares take in part of that weight.", "The remaining notes are on the crystal's structure and ground state.", "The crystal's relaxation began in space group P4mm with 28 atoms in the primitive cell, and ended within 0.03 Å of the higher symmetry of space group P4/mmm."]}, "run_times": {"this_property": ["Our DFT code, r²SCAN single point with density of states (28 atoms, 300 k-points, 972-point k-mesh for the density of states): 2.0 min on 16 vCPUs (AMD EPYC)."]}}